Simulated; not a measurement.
{"formula": "Cs2CuCl4", "space_group": "Pnma", "property": "infrared spectrum", "method": {"name": "r²SCAN+rVV10, from the harmonic vibrations at Γ and the Born charges, with those charges from Berry phases, and with the electronic permittivity in HSE06", "program": "dft", "known_error": "In our tests of r²SCAN on 200 measured infrared and Raman lines of 41 crystals, half of the frequencies were within 1.6% and nine in ten within 7%, soft ones worst, but no intensity was compared with a measurement; none of those tests was on a magnet."}, "notes": ["In our tests HSE06's electronic permittivity was 5% below the measured one in MnO, and 7 to 25% below PBEsol+U's in four oxides.", "By symmetry, the optical modes are 13Ag + 8B1g + 13B2g + 8B3g, seen in Raman spectra alone; 12B1u + 7B2u + 12B3u, seen in infrared spectra alone; and 8Au, seen in neither.", "Only a few kinds of bond are examined in naming a mode's motion, so it may also stretch others.", "The magnetic order has less symmetry than the atoms, and the modes are averaged over its domains, so any splitting that it causes is left out.", "The lines are at their harmonic, transverse frequencies. Stability away from Γ wasn't calculated. Intensities are areas, averaged over directions and for a mole of the formula as it's written. A relative one has the largest as 100, and is null where symmetry forbids the line. Brackets give the direction of the field that is absorbed. Only the main shares of the kinetic energy are given.", "The remaining notes are on the crystal's structure and ground state.", "A real form can lie above another if it is made at high pressure or temperature. DFT can also misrank two forms, as r²SCAN puts rutile above anatase, and hcp Co above bcc.", "Without a U, the gap in r²SCAN+rVV10 of a compound with moments on an open d shell can be several times too narrow.", "r²SCAN+rVV10 can choose the wrong magnetic order, or give one to a crystal that really has none."], "caution": "The crystal's structure or ground state is in some doubt; see the notes after the results.", "values": {"infrared_active_lines": 31, "strongest_line_cm-1": 302, "its_intensity_km_per_mol": 198, "total_intensity_km_per_mol": 637, "highest_polar_longitudinal_frequency_cm-1": 328, "lines": [{"frequency_cm-1": 27, "symmetry": "Au", "relative_intensity": null, "raman_active": false, "kinetic_energy": "Cs 71%, Cl 21%"}, {"frequency_cm-1": 27, "symmetry": "B1g", "relative_intensity": null, "raman_active": true, "kinetic_energy": "Cs 49%, Cl 33%, Cu 18%"}, {"frequency_cm-1": 28, "symmetry": "Au", "relative_intensity": null, "raman_active": false, "kinetic_energy": "Cs 76%, Cl 24%"}, {"frequency_cm-1": 29, "symmetry": "B3g", "relative_intensity": null, "raman_active": true, "kinetic_energy": "Cs 80%, Cl 19%"}, {"frequency_cm-1": 32, "symmetry": "B1u (∥ c)", "relative_intensity": 1, "raman_active": false, "kinetic_energy": "Cs 67%, Cl 20%"}, {"frequency_cm-1": 33, "symmetry": "B1g", "relative_intensity": null, "raman_active": true, "kinetic_energy": "Cs 76%, Cl 22%"}, {"frequency_cm-1": 36, "symmetry": "Ag", "relative_intensity": null, "raman_active": true, "kinetic_energy": "Cs 63%, Cl 28%"}, {"frequency_cm-1": 37, "symmetry": "B3g", "relative_intensity": null, "raman_active": true, "kinetic_energy": "Cs 68%, Cl 24%"}, {"frequency_cm-1": 38, "symmetry": "B3u (∥ a)", "relative_intensity": 0, "raman_active": false, "kinetic_energy": "Cs 76%, Cl 24%"}, {"frequency_cm-1": 39, "symmetry": "B2g", "relative_intensity": null, "raman_active": true, "kinetic_energy": "Cs 71%"}, {"frequency_cm-1": 41, "symmetry": "B2u (∥ b)", "relative_intensity": 2, "raman_active": false, "kinetic_energy": "Cs 82%, Cl 17%"}, {"frequency_cm-1": 42, "symmetry": "Ag", "relative_intensity": null, "raman_active": true, "kinetic_energy": "Cs 82%"}, {"frequency_cm-1": 45, "symmetry": "B3g", "relative_intensity": null, "raman_active": true, "kinetic_energy": "Cl 91%", "motion": "turns CuCl₄ groups"}, {"frequency_cm-1": 45, "symmetry": "B2g", "relative_intensity": null, "raman_active": true, "kinetic_energy": "Cs 82%, Cl 17%"}, {"frequency_cm-1": 48, "symmetry": "B2u (∥ b)", "relative_intensity": 6, "raman_active": false, "kinetic_energy": "Cl 80%, Cs 15%", "motion": "turns CuCl₄ groups"}, {"frequency_cm-1": 49, "symmetry": "Ag", "relative_intensity": null, "raman_active": true, "kinetic_energy": "Cs 71%, Cl 18%"}, {"frequency_cm-1": 50, "symmetry": "B1g", "relative_intensity": null, "raman_active": true, "kinetic_energy": "Cl 74%, Cs 25%", "motion": "turns CuCl₄ groups"}, {"frequency_cm-1": 50, "symmetry": "Au", "relative_intensity": null, "raman_active": false, "kinetic_energy": "Cl 51%, Cs 30%, Cu 19%", "motion": "shifts CuCl₄ groups"}, {"frequency_cm-1": 51, "symmetry": "B3g", "relative_intensity": null, "raman_active": true, "kinetic_energy": "Cl 57%, Cs 23%, Cu 20%", "motion": "shifts CuCl₄ groups"}, {"frequency_cm-1": 53, "symmetry": "B2g", "relative_intensity": null, "raman_active": true, "kinetic_energy": "Cs 70%, Cl 20%"}, {"frequency_cm-1": 53, "symmetry": "B3u (∥ a)", "relative_intensity": 4, "raman_active": false, "kinetic_energy": "Cs 90%"}, {"frequency_cm-1": 57, "symmetry": "Ag", "relative_intensity": null, "raman_active": true, "kinetic_energy": "Cs 88%"}, {"frequency_cm-1": 59, "symmetry": "B2u (∥ b)", "relative_intensity": 17, "raman_active": false, "kinetic_energy": "Cl 51%, Cs 40%"}, {"frequency_cm-1": 59, "symmetry": "B1u (∥ c)", "relative_intensity": 0, "raman_active": false, "kinetic_energy": "Cs 90%"}, {"frequency_cm-1": 61, "symmetry": "Au", "relative_intensity": null, "raman_active": false, "kinetic_energy": "Cl 96%", "motion": "turns CuCl₄ groups"}, {"frequency_cm-1": 63, "symmetry": "B3u (∥ a)", "relative_intensity": 1, "raman_active": false, "kinetic_energy": "Cs 92%"}, {"frequency_cm-1": 64, "symmetry": "B1g", "relative_intensity": null, "raman_active": true, "kinetic_energy": "Cl 51%, Cs 40%"}, {"frequency_cm-1": 64, "symmetry": "B1u (∥ c)", "relative_intensity": 2, "raman_active": false, "kinetic_energy": "Cs 61%, Cl 31%"}, {"frequency_cm-1": 71, "symmetry": "B2g", "relative_intensity": null, "raman_active": true, "kinetic_energy": "Cs 78%"}, {"frequency_cm-1": 71, "symmetry": "Ag", "relative_intensity": null, "raman_active": true, "kinetic_energy": "Cl 55%, Cs 26%, Cu 19%", "motion": "shifts CuCl₄ groups"}, {"frequency_cm-1": 74, "symmetry": "B3u (∥ a)", "relative_intensity": 1, "raman_active": false, "kinetic_energy": "Cu 52%, Cl 41%", "motion": "shifts CuCl₄ groups"}, {"frequency_cm-1": 76, "symmetry": "B2g", "relative_intensity": null, "raman_active": true, "kinetic_energy": "Cl 41%, Cu 33%, Cs 26%", "motion": "shifts CuCl₄ groups"}, {"frequency_cm-1": 77, "symmetry": "B3g", "relative_intensity": null, "raman_active": true, "kinetic_energy": "Cl 77%, Cs 19%", "motion": "turns CuCl₄ groups"}, {"frequency_cm-1": 77, "symmetry": "Au", "relative_intensity": null, "raman_active": false, "kinetic_energy": "Cl 78%, Cs 17%", "motion": "turns CuCl₄ groups"}, {"frequency_cm-1": 79, "symmetry": "B1u (∥ c)", "relative_intensity": 8, "raman_active": false, "kinetic_energy": "Cs 67%, Cl 19%"}, {"frequency_cm-1": 80, "symmetry": "B1g", "relative_intensity": null, "raman_active": true, "kinetic_energy": "Cl 89%", "motion": "turns CuCl₄ groups"}, {"frequency_cm-1": 80, "symmetry": "B2u (∥ b)", "relative_intensity": 3, "raman_active": false, "kinetic_energy": "Cl 92%", "motion": "turns CuCl₄ groups"}, {"frequency_cm-1": 82, "symmetry": "B2g", "relative_intensity": null, "raman_active": true, "kinetic_energy": "Cl 38%, Cu 32%, Cs 30%"}, {"frequency_cm-1": 85, "symmetry": "Ag", "relative_intensity": null, "raman_active": true, "kinetic_energy": "Cu 43%, Cs 36%, Cl 20%"}, {"frequency_cm-1": 87, "symmetry": "B3u (∥ a)", "relative_intensity": 11, "raman_active": false, "kinetic_energy": "Cs 42%, Cu 36%, Cl 22%"}, {"frequency_cm-1": 88, "symmetry": "B1u (∥ c)", "relative_intensity": 10, "raman_active": false, "kinetic_energy": "Cu 37%, Cs 35%, Cl 27%"}, {"frequency_cm-1": 91, "symmetry": "Ag", "relative_intensity": null, "raman_active": true, "kinetic_energy": "Cl 83%"}, {"frequency_cm-1": 98, "symmetry": "B1u (∥ c)", "relative_intensity": 2, "raman_active": false, "kinetic_energy": "Cl 89%", "motion": "turns CuCl₄ groups"}, {"frequency_cm-1": 100, "symmetry": "B3u (∥ a)", "relative_intensity": 0, "raman_active": false, "kinetic_energy": "Cl 82%, Cs 16%", "motion": "turns CuCl₄ groups"}, {"frequency_cm-1": 100, "symmetry": "B2g", "relative_intensity": null, "raman_active": true, "kinetic_energy": "Cl 80%, Cs 17%", "motion": "turns CuCl₄ groups"}, {"frequency_cm-1": 109, "symmetry": "B3u (∥ a)", "relative_intensity": 2, "raman_active": false, "kinetic_energy": "Cl 88%", "motion": "bends CuCl₄ groups"}, {"frequency_cm-1": 112, "symmetry": "B1u (∥ c)", "relative_intensity": 7, "raman_active": false, "kinetic_energy": "Cl 76%, Cu 18%", "motion": "bends CuCl₄ groups"}, {"frequency_cm-1": 115, "symmetry": "Ag", "relative_intensity": null, "raman_active": true, "kinetic_energy": "Cl 74%, Cs 24%"}, {"frequency_cm-1": 116, "symmetry": "B2g", "relative_intensity": null, "raman_active": true, "kinetic_energy": "Cl 80%, Cs 20%", "motion": "bends CuCl₄ groups"}, {"frequency_cm-1": 119, "symmetry": "B1u (∥ c)", "relative_intensity": 18, "raman_active": false, "kinetic_energy": "Cl 82%", "motion": "bends CuCl₄ groups"}, {"frequency_cm-1": 121, "symmetry": "Ag", "relative_intensity": null, "raman_active": true, "kinetic_energy": "Cl 78%, Cu 20%", "motion": "bends CuCl₄ groups"}, {"frequency_cm-1": 125, "symmetry": "B2g", "relative_intensity": null, "raman_active": true, "kinetic_energy": "Cl 73%, Cu 23%", "motion": "bends CuCl₄ groups"}, {"frequency_cm-1": 130, "symmetry": "B3u (∥ a)", "relative_intensity": 22, "raman_active": false, "kinetic_energy": "Cl 79%", "motion": "bends CuCl₄ groups"}, {"frequency_cm-1": 132, "symmetry": "B2u (∥ b)", "relative_intensity": 0, "raman_active": false, "kinetic_energy": "Cl 89%", "motion": "bends CuCl₄ groups"}, {"frequency_cm-1": 133, "symmetry": "B1g", "relative_intensity": null, "raman_active": true, "kinetic_energy": "Cl 83%, Cu 17%", "motion": "bends CuCl₄ groups"}, {"frequency_cm-1": 135, "symmetry": "Au", "relative_intensity": null, "raman_active": false, "kinetic_energy": "Cl 81%, Cu 17%", "motion": "bends CuCl₄ groups"}, {"frequency_cm-1": 135, "symmetry": "B3g", "relative_intensity": null, "raman_active": true, "kinetic_energy": "Cl 83%, Cu 16%", "motion": "bends CuCl₄ groups"}, {"frequency_cm-1": 135, "symmetry": "Au", "relative_intensity": null, "raman_active": false, "kinetic_energy": "Cl 96%", "motion": "bends CuCl₄ groups"}, {"frequency_cm-1": 138, "symmetry": "B2u (∥ b)", "relative_intensity": 0, "raman_active": false, "kinetic_energy": "Cl 88%", "motion": "bends CuCl₄ groups"}, {"frequency_cm-1": 139, "symmetry": "B1g", "relative_intensity": null, "raman_active": true, "kinetic_energy": "Cl 95%", "motion": "bends CuCl₄ groups"}, {"frequency_cm-1": 141, "symmetry": "B3g", "relative_intensity": null, "raman_active": true, "kinetic_energy": "Cl 96%", "motion": "bends CuCl₄ groups"}, {"frequency_cm-1": 146, "symmetry": "B3u (∥ a)", "relative_intensity": 7, "raman_active": false, "kinetic_energy": "Cl 80%, Cu 16%", "motion": "bends CuCl₄ groups"}, {"frequency_cm-1": 149, "symmetry": "Ag", "relative_intensity": null, "raman_active": true, "kinetic_energy": "Cl 84%", "motion": "bends CuCl₄ groups"}, {"frequency_cm-1": 150, "symmetry": "B1u (∥ c)", "relative_intensity": 0, "raman_active": false, "kinetic_energy": "Cl 81%, Cu 16%", "motion": "bends CuCl₄ groups"}, {"frequency_cm-1": 152, "symmetry": "B2g", "relative_intensity": null, "raman_active": true, "kinetic_energy": "Cl 87%", "motion": "bends CuCl₄ groups"}, {"frequency_cm-1": 244, "symmetry": "Ag", "relative_intensity": null, "raman_active": true, "kinetic_energy": "Cl 87%", "motion": "stretches Cu–Cl antisymmetrically"}, {"frequency_cm-1": 248, "symmetry": "B2g", "relative_intensity": null, "raman_active": true, "kinetic_energy": "Cl 86%", "motion": "stretches Cu–Cl antisymmetrically"}, {"frequency_cm-1": 251, "symmetry": "B3u (∥ a)", "relative_intensity": 17, "raman_active": false, "kinetic_energy": "Cl 86%", "motion": "stretches Cu–Cl antisymmetrically"}, {"frequency_cm-1": 251, "symmetry": "B1u (∥ c)", "relative_intensity": 9, "raman_active": false, "kinetic_energy": "Cl 86%", "motion": "stretches Cu–Cl antisymmetrically"}, {"frequency_cm-1": 284, "symmetry": "Ag", "relative_intensity": null, "raman_active": true, "kinetic_energy": "Cl 61%, Cu 39%", "motion": "stretches Cu–Cl antisymmetrically"}, {"frequency_cm-1": 285, "symmetry": "B2g", "relative_intensity": null, "raman_active": true, "kinetic_energy": "Cl 63%, Cu 37%", "motion": "stretches Cu–Cl antisymmetrically"}, {"frequency_cm-1": 287, "symmetry": "B1u (∥ c)", "relative_intensity": 32, "raman_active": false, "kinetic_energy": "Cl 60%, Cu 39%", "motion": "stretches Cu–Cl antisymmetrically"}, {"frequency_cm-1": 295, "symmetry": "B3u (∥ a)", "relative_intensity": 35, "raman_active": false, "kinetic_energy": "Cl 58%, Cu 42%", "motion": "stretches Cu–Cl antisymmetrically"}, {"frequency_cm-1": 297, "symmetry": "B3u (∥ a)", "relative_intensity": 4, "raman_active": false, "kinetic_energy": "Cl 97%", "motion": "stretches Cu–Cl"}, {"frequency_cm-1": 297, "symmetry": "B1u (∥ c)", "relative_intensity": 0, "raman_active": false, "kinetic_energy": "Cl 93%", "motion": "stretches Cu–Cl"}, {"frequency_cm-1": 299, "symmetry": "Ag", "relative_intensity": null, "raman_active": true, "kinetic_energy": "Cl 91%", "motion": "stretches Cu–Cl"}, {"frequency_cm-1": 300, "symmetry": "B2g", "relative_intensity": null, "raman_active": true, "kinetic_energy": "Cl 90%", "motion": "stretches Cu–Cl"}, {"frequency_cm-1": 301, "symmetry": "B1g", "relative_intensity": null, "raman_active": true, "kinetic_energy": "Cl 53%, Cu 47%", "motion": "stretches Cu–Cl antisymmetrically"}, {"frequency_cm-1": 302, "symmetry": "Au", "relative_intensity": null, "raman_active": false, "kinetic_energy": "Cl 53%, Cu 47%", "motion": "stretches Cu–Cl antisymmetrically"}, {"frequency_cm-1": 302, "symmetry": "B2u (∥ b)", "relative_intensity": 100, "raman_active": false, "kinetic_energy": "Cl 53%, Cu 47%", "motion": "stretches Cu–Cl antisymmetrically"}, {"frequency_cm-1": 302, "symmetry": "B3g", "relative_intensity": null, "raman_active": true, "kinetic_energy": "Cl 53%, Cu 47%", "motion": "stretches Cu–Cl antisymmetrically"}]}, "structure": {"cell": {"a": 9.673, "b": 7.49, "c": 12.2}, "sites": [["Cs", "4c", 0.0091, 0.25, 0.1702], ["Cs", "4c", 0.1323, 0.25, 0.6059], ["Cu", "4c", 0.2308, 0.25, 0.9189], ["Cl", "4c", 0.0031, 0.25, 0.8787], ["Cl", "4c", 0.3491, 0.25, 0.077], ["Cl", "8d", 0.2067, 0.0167, 0.357]], "relaxed_in": "r²SCAN+rVV10", "starting_structure": "a measured one from the Crystallography Open Database"}, "ground_state": {"method": "r²SCAN+rVV10", "program": "dft", "energy_above_hull_meV_per_atom": 14, "magnetic_order": "ferrimagnetic", "kind_of_order_is_decided_in_this_method": false}, "notes_on_the_results": {"notes": ["The Born charges, as means over directions and each element's atoms, are 1.33 for Cs, 1.56 for Cu and −1.05 for Cl. A line's dipole needn't follow from the mean Born charges, since their principal values run from 1.14 to 1.82 for Cu and from −1.79 to −0.57 for Cl.", "The remaining notes are on the crystal's structure and ground state.", "The crystal lies 14 meV per atom above another structure of this formula, one built by analogy in space group Cmce.", "The magnetic order is undecided, since the lowest states are too close to rank with confidence.", "The gap depends on the order: in r²SCAN+rVV10 and on the same k-points, another state, with opposed spins and no net moment, has a gap that is 0.16 eV wider."]}, "run_times": {"this_property": ["r²SCAN+rVV10 finite-difference Γ-point phonons with their ground state (28 atoms, 54 k-points, spin-polarised): 1.8 h on 16 vCPUs (Intel Xeon).", "r²SCAN+rVV10 single point with Berry-phase polarisation, 105 runs (28 atoms, 60 k-points, spin-polarised): 42 s to 3.5 min each on 16 vCPUs, summing to 3.5 h.", "HSE06 single point (28 atoms, 12 k-points, spin-polarised): 3.6 min on 16 vCPUs (Intel Xeon).", "HSE06 DFPT permittivity and Born charges with their ground state (28 atoms, 12 k-points, further k-points of its own for the field's response, spin-polarised): 48 min on 32 vCPUs (Intel Xeon).", "Together these used 113 vCPU-hours."]}}